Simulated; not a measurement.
{"formula": "GaAs", "space_group": "F-43m", "property": "point defect", "of": {"defect": "interstitial Cl"}, "method": {"name": "HSE06 supercell at one k-point, with the atoms relaxed from where r²SCAN left them after a search in PBEsol, and corrected for its size, with r²SCAN's changes of energy in a larger supercell of 128 atoms", "program": "VASP 6.6.1, with our DFT code for the band gap and the permittivities, our DFT code for the step to the valence-band top, and pydefect 0.10.1 for the correction", "known_error": "This sort of defect wasn't checked systematically, but donors' levels deeper than 0.1 eV were 0.3 eV from measured ones on average, and anion vacancies' 0.5 eV; those tests had no larger supercell and no relaxation in the hybrid. This method failed a later check on impurities of many sorts, though it would have passed without the cases in Ge. It missed 11 of 52 measured levels, and we allowed at most a fifth. With each missed one put at a band edge, it was off by 17% of the gap on average, and a guess of mid-gap by 24%. That leaves out 54 more, which it hadn't settled or hadn't been run for. Of the 33 in hosts other than Ge it missed 2, and was off by 9%, against that guess's 24%. Any check of this hybrid's levels against measurement, here or in the notes, used r²SCAN's step from the supercell's highest filled level to the valence-band top. None was repeated with the hybrid's own step, which is used here. That step is calculated in our DFT code, and is taken to be the same in VASP."}, "notes": ["Charges from +1 to −1 were calculated, in a supercell of 54 atoms whose images lie 12.0 Å apart. There, at one mean-value k-point, away from Γ, VASP relaxed eleven defect structures with PBEsol, and then, with r²SCAN, the best at each charge that the defect held. A relaxation stops, often at its first step in the second functional, once it is predicted to gain under 4 meV more in the first or 8 meV in the second, and that gain is counted. One that runs out of steps may have up to 50 meV left. The size correction (after Kumagai and Oba) uses a static permittivity of 13.6.", "Only its likeliest places were calculated, so a lower one may have been missed. Only the nearest neighbours are listed, so longer bonds may be left out."], "caution": "Some of these results are doubtful; see the notes after them.", "structure": {"cell": {"a": 5.666}, "sites": [["Ga", "4a", 0, 0, 0], ["As", "4c", 0.25, 0.25, 0.25]], "relaxed_in": "r²SCAN", "starting_structure": "a measured one from the Crystallography Open Database"}, "values": {"host_band_gap_eV": 1.35, "stable_charges": [1, -1], "transition_levels": [{"charges": "+1/-1", "above_valence_band_eV": 1.0, "below_conduction_band_eV": 0.35}]}, "ground_state": {"method": "r²SCAN", "program": "our DFT code", "energy_above_hull_meV_per_atom": 0, "magnetic_order": "none"}, "notes_on_the_results": {"notes": ["VASP then relaxed the perfect cell and three of the defect's structures in HSE06, on the same lattice. The perfect cell's atoms hardly moved. The valence-band top is the perfect cell's highest level, moved by HSE06's own step from its k-point to the true top, and the gap of 1.4 eV is HSE06's by our DFT code. The step from the perfect cell's highest filled level to the valence-band top is 0.21 eV, by two HSE06 runs in our DFT code on r²SCAN's structures: the perfect supercell at its one k-point, and the crystal's own cell on a k-mesh. Having only one k-point shifts that level, usually downwards through the exact exchange, and counting the step from it cancels that error.", "With r²SCAN, VASP also relaxed the states that are stable or nearly so in a larger supercell, of 128 atoms whose images lie 16.0 Å apart, and corrected them likewise. That changed their energies by +0.41 eV at +1, +0.25 eV at 0 and −0.16 eV at −1. HSE06 wasn't run in that cell, and its energies at those charges are given the same changes. A still larger cell might move a level by up to as much again, either way.", "As the Fermi level rises through the gap, the defect's charge goes from +1 to −1. (+1/−1) lies 1.00 eV above the valence-band top and 0.35 eV below the conduction-band bottom. It takes more than one electron at once (negative U), and there the charge 0 lies 0.35 eV higher by a hydrogen-like estimate.", "Counting from the valence-band top, the study from r²SCAN's energies, in the same gap, has (+1/−1) at 0.95 eV.", "At a charge of −1, it has 4 Ga at 2.45 to 2.50 Å and 6 As at 2.95 Å. At a charge of +1, it has 1 Ga at 2.25 Å and 1 As at 2.34 Å, and one As atom has moved 0.9 Å away from it.", "The defect's own relaxation in HSE06 gained 0.01 eV at +1, 0.02 eV at 0 and 0.00 eV at −1.", "The functionals r²SCAN, HSE06 and DD-RSH-CAM agree that this defect can turn positive (a donor level) or negative (an acceptor level), and that it is stable at a charge of +1 and −1. A level counts here however deep it is, and needn't dope the crystal. The one level that can be compared is (+1/−1): r²SCAN, HSE06 and DD-RSH-CAM put it 70%, 74% and 69% of the way up their gaps, and differ by 5% of the gap. These results aren't independent: each hybrid starts from r²SCAN's structures and spins and tries no other charge, and r²SCAN takes HSE06's band edges. In this comparison HSE06's valence-band top rests on its own step from the supercell's k-point, and DD-RSH-CAM's on r²SCAN's, which can by itself part their levels.", "The remaining notes are on the crystal's structure and ground state.", "At its size, the gap in r²SCAN is typically 20 to 40% too narrow, by our tests, and can be under half the real one."]}, "run_times": {"this_property": ["Our DFT code, r²SCAN single point (2 atoms, 6×6×6 k-mesh): 3 s on 4 vCPUs (AMD EPYC).", "Our DFT code, HSE06 single point with band energies (2 atoms, 7×7×7 k-mesh, bands at 1 k-point): 8 s on 16 vCPUs (AMD EPYC).", "Our DFT code, r²SCAN single point with band energies (2 atoms, 7×7×7 k-mesh, bands at 4 k-points): 4 s on 4 vCPUs (AMD EPYC).", "Our DFT code, r²SCAN DFPT Γ-point phonons, permittivity and Born charges with their ground state (2 atoms, 8×8×8 k-mesh, further k-points of its own for the field's response): 16 s on 4 vCPUs (Intel Xeon).", "pydefect, finite-size charge corrections, 18 runs: 2 to 3 s each on 4 vCPUs (AMD EPYC), summing to 48 s.", "Our DFT code, HSE06 single point of the perfect supercell for the step to the valence-band top (54 atoms, 1 k-point): 38 s on 16 vCPUs (Intel Xeon).", "Our DFT code, HSE06 single point with band edges for the step to the valence-band top (2 atoms, 576 k-points): 17 s on 16 vCPUs (Intel Xeon).", "Its runs, timed or not, include those on the perfect crystal, and the semilocal search for the defect's structures."]}}